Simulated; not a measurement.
{"formula": "Ba2Ir2InSn3", "space_group": "Cm", "property": "Mössbauer parameters", "of": {"nucleus": "119Sn"}, "method": {"name": "r²SCAN", "program": "dft", "known_error": "In our tests its isomer shifts missed 27 measured ones by 0.12 mm/s on average, and its splittings were typically a quarter off, and too large for tin(II)."}, "notes": ["The parameters are for atoms at rest. Velocities are for the γ ray of 23.87 keV. The splitting has the sign of eQVzz, for the excited level's tabulated quadrupole moment Q of −132 mb (Stone, IAEA, INDC(NDS)-0833, 2021). A site's number counts its element's sites in the structure's order.", "The isomer shift is against CaSnO₃ or SnO₂, from the density at the nucleus by a straight line that is fitted to the measured shifts of 27 sites. How well it ranks similar crystals hasn't been tested.", "Spin–orbit coupling is left out, which can move the gradients at and beside Ir, In and Sn. In our tests it moved some heavy elements' by next to nothing, and Bi's in Bi₂Se₃ by over half."], "structure": {"cell": {"a": 12.491, "b": 4.422, "c": 7.753, "beta": 90.25}, "sites": [["Ba", "2a", 0, 0, 0], ["Ba", "2a", 0.1048, 0, 0.5031], ["Ir", "2a", 0.271, 0, 0.9985], ["Ir", "2a", 0.8311, 0, 0.5092], ["In", "2a", 0.3868, 0, 0.3053], ["Sn", "2a", 0.3843, 0, 0.6958], ["Sn", "2a", 0.7177, 0, 0.809], ["Sn", "2a", 0.7231, 0, 0.2009]], "relaxed_in": "r²SCAN", "starting_structure": "a calculated one from the Open Quantum Materials Database"}, "values": {"sites": {"Sn1": {"isomer_shift_mm_per_s": 1.86, "quadrupole_splitting_mm_per_s": -0.91, "Vzz_1e21_V_per_m2": 11.0, "asymmetry": 0.07, "Vzz_axis": "at 81° to its shortest bond (to Ir)"}, "Sn2": {"isomer_shift_mm_per_s": 1.87, "quadrupole_splitting_mm_per_s": -0.9, "Vzz_1e21_V_per_m2": 10.5, "asymmetry": 0.47, "Vzz_axis": "at 54° to its shortest bond (to Ir)"}, "Sn3": {"isomer_shift_mm_per_s": 1.85, "quadrupole_splitting_mm_per_s": -0.86, "Vzz_1e21_V_per_m2": 10.1, "asymmetry": 0.42, "Vzz_axis": "along a"}}, "mean_isomer_shift_mm_per_s": 1.86}, "ground_state": {"method": "r²SCAN", "program": "dft", "energy_above_hull_meV_per_atom": 4, "magnetic_order": "none"}, "notes_on_the_results": {"notes": ["By Löwdin's projections, Sn1's valence shell holds 1.36 s and 2.65 p electrons, of which the p orbital along the axis of Vzz holds 0.84 electrons, and the two across it 0.91 each on average; Sn2's valence shell holds 1.38 s and 2.66 p electrons, of which the p orbital along the axis of Vzz holds 0.85 electrons, and the two across it 0.91 each on average; Sn3's valence shell holds 1.35 s and 2.68 p electrons, of which the p orbital along the axis of Vzz holds 0.86 electrons, and the two across it 0.91 each on average. These counts move charge from anions to cations, so they compare only between sites with like neighbours, and to about 0.03 electron. In our tests an imbalance of under 0.2 electron followed the gradient poorly. In a few test crystals an s electron was worth about +3.6 mm/s of shift, and a p electron −0.4."]}, "run_times": {"this_property": ["r²SCAN single point with electric field gradients, 2 runs (8 atoms): 31 s (864 k-points) and 54 s (1,920 k-points) on 16 vCPUs (AMD EPYC).", "r²SCAN single point (8 atoms, 432 k-points): 23 s on 16 vCPUs (AMD EPYC).", "Together these used 29 vCPU-minutes."]}}